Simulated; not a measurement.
{"formula": "PdPtBr6", "space_group": "P-31m", "property": "effective masses", "method": {"name": "r²SCAN+rVV10 without spin–orbit coupling or phonons, as the bare bands' conductivity masses, averaged over each edge's carriers at 300 K", "program": "The DFT code and BoltzTraP2 26.3.1"}, "notes": ["A carrier's mass is the harmonic mean over directions.", "The distance to the next band is the least at one k-point, among the states within 0.1 eV of the edge.", "Spin–orbit coupling on its heavy atoms can change the masses markedly.", "The moments are held in their order, which a real crystal may have lost at 300 K. Another order, even of nearly the same energy, can halve or double a heavy mass.", "The remaining notes are on the crystal's structure and ground state.", "Without a U, the gap in r²SCAN+rVV10 of a compound with moments on an open d shell can be several times too narrow.", "r²SCAN+rVV10 can choose the wrong magnetic order, or give one to a crystal that really has none."], "caution": "Some of these results are doubtful; see the notes after them.", "values": {"electron_mass_mₑ": 5.2, "electron_masses_by_direction_mₑ": {"in the ab plane": 9.7, "along c": 2.7}, "electron_density_of_states_mass_mₑ": 15, "effective_density_of_conduction_states_at_300_K_per_cm3": 1.4e+21, "distance_to_the_next_conduction_band_of_its_spin_eV": 0.0, "hole_mass_mₑ": 5.5, "hole_masses_by_direction_mₑ": {"in the ab plane": 8.0, "along c": 3.4}, "hole_density_of_states_mass_mₑ": 11, "effective_density_of_valence_states_at_300_K_per_cm3": 9.1e+20, "distance_to_the_next_valence_band_of_its_spin_eV": 0.0}, "structure": {"cell": {"a": 6.385, "c": 6.415}, "sites": [["Pd", "1a", 0, 0, 0], ["Pt", "1b", 0, 0, 0.5], ["Br", "6k", 0.3134, 0, 0.2689]], "relaxed_in": "r²SCAN+rVV10", "starting_structure": "a calculated one from the Alexandria database"}, "ground_state": {"method": "r²SCAN+rVV10", "program": "dft", "energy_above_hull_meV_per_atom": 37, "magnetic_order": "antiferromagnetic"}, "notes_on_the_results": {"notes": ["The gap of these bands, 0.92 eV, is well under HSE06's, 1.85, so their edges may be other states than the real ones, or have other shapes.", "The magnetic cell is twice as large as the crystal's primitive cell. That folds the bands, so the next band can be the same one, brought from another wavevector.", "The remaining notes are on the crystal's structure and ground state.", "The crystal's relaxation began in space group C2/m with 8 atoms in the primitive cell, and ended within 0.03 Å of the higher symmetry of space group P-31m."], "on_the_method": {"known_error": "We have no test on magnets or on bands as narrow as its electrons' and holes', whose masses depend strongly on the functional, and whose real carriers often hop as small polarons."}}, "run_times": {"this_property": ["r²SCAN+rVV10 single point with band energies, 7 runs (16 atoms, 96 k-points, spin-polarised): from 28 s (bands at 1 k-point) to 2.2 min (bands at 320 k-points) on 16 vCPUs (Intel Xeon), summing to 8.5 min.", "BoltzTraP2, band interpolation and Boltzmann transport (16 atoms, 14 bands, 558 irreducible k-points): 16 s on 4 vCPUs (AMD EPYC).", "Together these used 2.3 vCPU-hours."]}}